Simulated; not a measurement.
{"formula": "Ba8RhPd5", "space_group": "I-4", "property": "orbital make-up of the electronic states", "method": {"name": "r²SCAN, with Löwdin's projections of the states", "program": "our DFT code", "known_error": "In our tests on 61 crystals, our DFT code and VASP agreed within 0.05 eV on a centre and 1 point on a share nine times in ten, but another choice of orbitals often changes a share by 10 to 60% of itself, and typically moves a centre by 0.1 eV, or by 0.3 for an early metal's d and 0.7 for a metal's p."}, "notes": ["Our DFT code projects the states on free atoms' orbitals, made orthogonal by Löwdin's method, and our own script averages over energy, so counts and shares are approximate.", "A shell's centre is the mean energy of the middle 80% of its filled states, over all its element's atoms, and its marks are the means around their 10% and 90% points. Its count includes its share of the bonds, so a formally empty shell has one too.", "Energies are from the Fermi level, and states are counted down to −12 eV, or −17 for Ba 5p. A shell may have gaps between its marks, so its centre is a mean and needn't be a level. Weight in a distant band can pull a mark far out, and the centre too.", "Densities of states are of both spins, and are converged to about 5%, except beside narrow peaks and in dips. Those at the Fermi level are averaged over about 0.1 eV, so beside a steep edge they take in its tail.", "The rest of the states lies in shells that aren't named, such as most elements' outer s, or in no orbital, as between the atoms. Most metals' empty p shells aren't projected on, so their neighbours' counts and shares take in part of that weight.", "The empty d shell of Ba is projected on for the shares, and not for the counts.", "The d shell of Ba is wide enough to take in part of the neighbours' states, so its weight at the Fermi level can be too high.", "These states are calculated without spin–orbit coupling, which would split Ba 5p."], "structure": {"cell": {"a": 9.717, "c": 9.823}, "sites": [["Ba", "8g", 0.0588, 0.3047, 0.9391], ["Ba", "8g", 0.0637, 0.1855, 0.3097], ["Rh", "2a", 0, 0, 0], ["Pd", "2c", 0, 0.5, 0.25], ["Pd", "8g", 0.1222, 0.2473, 0.624]], "relaxed_in": "r²SCAN", "starting_structure": "a calculated one from the Alexandria database"}, "values": {"filled_shells": {"Ba 5p": {"electrons_per_atom": 6.0, "centre_eV": -13.93, "lower_mark_eV": -14.3, "upper_mark_eV": -13.6}, "Rh 4d": {"electrons_per_atom": 9.1, "centre_eV": -1.4, "lower_mark_eV": -1.7, "upper_mark_eV": -1.2}, "Pd 4d": {"electrons_per_atom": 9.7, "centre_eV": -2.59, "lower_mark_eV": -2.9, "upper_mark_eV": -2.3}}, "states_at_the_fermi_level_per_eV_per_atom": 0.61, "mean_states_per_eV_per_atom_in_ranges_from_the_fermi_level": {"−1.5 to 0 eV": 0.66, "−0.3 to 0 eV": 0.68, "0 to 0.3 eV": 0.45, "0 to 1.5 eV": 0.76}, "shares_at_the_fermi_level_percent": {"Ba 5d": 63, "Pd 4d": 4, "Rh 4d": 3, "the rest": 30}, "states_at_the_fermi_level_per_eV_per_atom_of_its_element": {"Ba 5d": 0.67, "Rh 4d": 0.26, "Pd 4d": 0.069}}, "ground_state": {"method": "r²SCAN", "program": "our DFT code", "energy_above_hull_meV_per_atom": 33, "magnetic_order": "none"}, "notes_on_the_results": {"notes": ["Within 1.5 eV of the Fermi level the density of states, per eV and atom and averaged over about 0.1 eV, is highest (2.32) at −1.35 eV. It stays above half of that from −1.83 to −1.18 eV, which reaches beyond those 1.5 eV. Unaveraged, it is under 0.002, as in a gap or a very light band, from about −0.81 to −0.41 eV."]}, "run_times": {"this_property": ["Our DFT code, r²SCAN single point with density of states, 2 runs (14 atoms, 5×5×5 k-mesh, 10×10×10 k-mesh for the density of states): 87 s to 1.9 min each on 16 vCPUs.", "Of these, the runs added for the analysis of the shells (methods run: r²SCAN) used 23 vCPU-minutes.", "Of these, the runs added for the analysis of the Fermi level (methods run: r²SCAN) used 31 vCPU-minutes.", "A calculation may also rest on runs that weren't added for it."]}}